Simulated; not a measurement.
{"formula": "Mn3CrSe6", "space_group": "R3", "property": "orbital make-up of the electronic states", "method": {"name": "r²SCAN, with Löwdin's projections of the states", "program": "our DFT code", "known_error": "In our tests on 61 crystals, our DFT code and VASP agreed within 0.05 eV on a centre and 1 point on a share nine times in ten, but another choice of orbitals often changes a share by 10 to 60% of itself, and typically moves a centre by 0.1 eV, or by 0.3 for an early metal's d and 0.7 for a metal's p."}, "notes": ["Our DFT code projects the states on free atoms' orbitals, made orthogonal by Löwdin's method, and our own script averages over energy, so counts and shares are approximate.", "A shell's centre is the mean energy of the middle 80% of its filled states, over all its element's atoms, and its marks are the means around their 10% and 90% points. Its count includes its share of the bonds, so a formally empty shell has one too.", "Energies are from the Fermi level, and states are counted down to −12 eV, or −17 for Cr 3d and Se 4p. A shell may have gaps between its marks, so its centre is a mean and needn't be a level. Weight in a distant band can pull a mark far out, and the centre too.", "Densities of states are of both spins, and are converged to about 5%, except beside narrow peaks and in dips. Those at the Fermi level are averaged over about 0.1 eV, so beside a steep edge they take in its tail.", "The rest of the states lies in shells that aren't named, such as most elements' outer s, or in no orbital, as between the atoms. Most metals' empty p shells aren't projected on, so their neighbours' counts and shares take in part of that weight.", "These states are calculated without spin–orbit coupling, which would split Se 4p.", "The remaining notes are on the crystal's structure and ground state.", "Without a U, r²SCAN can turn an insulating sulfide or selenide with moments into a metal, as r²SCAN did GaV₄S₈ in our tests, though most such metals had no gap in HSE06 either.", "r²SCAN can give a metal moments that are too large, or that the real one lacks, and can choose the wrong order."], "caution": "The crystal's structure or ground state is in some doubt; see the notes after the results.", "values": {"filled_shells": {"Mn 3d": {"electrons_per_atom": 5.3, "centre_eV": -3.65, "lower_mark_eV": -4.9, "upper_mark_eV": -1.9}, "Cr 3d": {"electrons_per_atom": 4.7, "centre_eV": -2.46, "lower_mark_eV": -5.1, "upper_mark_eV": -1.1}, "Se 4p": {"electrons_per_atom": 4.7, "centre_eV": -3.21, "lower_mark_eV": -5.4, "upper_mark_eV": -1.0}}, "states_at_the_fermi_level_per_eV_per_atom": 0.29, "mean_states_per_eV_per_atom_in_ranges_from_the_fermi_level": {"−1.5 to 0 eV": 0.47, "−0.3 to 0 eV": 0.3, "0 to 0.3 eV": 0.31, "0 to 1.5 eV": 0.46}, "shares_at_the_fermi_level_percent": {"Se 4p": 69, "Mn 3d": 19, "Cr 3d": 7, "the rest": 5}, "states_at_the_fermi_level_per_eV_per_atom_of_its_element": {"Mn 3d": 0.19, "Cr 3d": 0.21, "Se 4p": 0.33}}, "structure": {"cell": {"a": 6.466, "c": 17.298}, "sites": [["Mn", "3a", 0, 0, 0], ["Mn", "3a", 0, 0, 0.1902], ["Mn", "3a", 0, 0, 0.4973], ["Cr", "3a", 0, 0, 0.6874], ["Se", "9b", 0.0046, 0.6944, 0.5941], ["Se", "9b", 0.0213, 0.3516, 0.7594]], "relaxed_in": "r²SCAN", "starting_structure": "a calculated one from the Alexandria database"}, "ground_state": {"method": "r²SCAN", "program": "our DFT code", "energy_above_hull_meV_per_atom": 46, "magnetic_order": "ferromagnetic"}, "notes_on_the_results": {"notes": ["Within 1.5 eV of the Fermi level the density of states, per eV and atom and averaged over about 0.1 eV, is highest (1.12) at the upper end of that range. Within 1.5 eV of the Fermi level it is lowest (0.24) at −0.35 eV.", "The remaining notes are on the crystal's structure and ground state.", "The Mn ions lie on a symmetry axis and, by a rough count from the net moment, may have their d level partly filled, and no run started from a Jahn–Teller distortion that alternates from ion to ion. So r²SCAN could have missed a gap that needs such a distortion, or an order of the orbitals or charges."]}, "run_times": {"this_property": ["Our DFT code, r²SCAN single point with density of states (10 atoms, 7×7×7 k-mesh, 13×13×13 k-mesh for the density of states, spin-polarised): 2.4 min on 16 vCPUs (AMD EPYC)."]}}